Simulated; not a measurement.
{"property": "core-level binding energies and their shifts (XPS)", "surface": "bare W(110)", "species": "What this step leaves on the surface.", "step": "Dissociative adsorption, on bare W(110): AlHMe₂ monomer dissociates at its bond to H", "equation": "AlHMe₂ → AlMe₂* + H*", "notation": "A star marks what is bound to the surface. Me is methyl. AlHMe₂ arrives as a monomer. Such compounds can form dimers or chains, and the energies leave out what it takes to part those.", "molecules": ["AlHMe₂, hydridodimethylaluminium (DMAH)"], "structure_from": "r²SCAN+rVV10 in our DFT code relaxed it, after a search with a learned potential. In that functional the step's energy is -3.26 eV, where a negative one is downhill. That doesn't show that the step occurs, and the product may have lower forms.", "series": ["Core levels after a step on several surfaces: AlHMe₂ monomer dissociates at its bond to H, changing the surface"], "slab": "The slab was cut from the bulk crystal, with 4 atomic layers. The lowest 2 are held at the bulk's places. Here its cell has 64 W, Al, 7 H and 2 C in all, on 1.13 nm², which makes 0.88 of the added species per nm².", "definition": "A binding energy is the energy that takes one electron out of that atom's core shell, with the other electrons relaxed and the nuclei held, as in the main line of an X-ray photoelectron spectrum (XPS). It counts from the Fermi level. For a shift from a gas, the clean face's work function is added. A shift is this line less the other, so that a positive one is a higher binding energy. Its initial-state part is the change in the depth of the shell's Kohn–Sham level without a hole, and its final-state part is the rest, which is negative where the hole is better screened. Satellites, multiplets and vibrations are left out.", "method": "Plane-wave PAW DFT in VASP 6.6.1, in r²SCAN, RPBE and PBEsol, all on that one structure, with a cutoff of 450 eV, real-space projectors, Gaussian smearing of 0.15 eV, a Γ-centred 3×3 mesh, and the Coulomb kernel cut off across the vacuum. The PAW files are W_sv_GW, Al_GW, H and C. Each energy is the difference of two self-consistent total energies, with and without the hole (ΔSCF). The hole is spherical and has no spin, and the rest of the core is frozen. The runs have no spin. The electron goes to the Fermi level. Our own classical correction, for a charge and its mirror image with the calculated dipole, takes out the repulsion of the hole's periodic images. Charges are Bader's, from critic2, and count the hole's own. They're only a rough guide to a shift, since a hole makes its atom's basin swell, and the border between two atoms of one element moves easily. So a species' gain of Bader electrons overstates what the hole draws from the slab, most of all where its atom is bonded to the surface. A bond here is a distance within about 0.4 Å of the sum of two covalent radii. For H that is 0.3 Å, so a line's fragment may be named without an H that bridges to the surface.", "scale": "The calculation gives only differences, so each functional is made to match one measured line of each element, which no shift depends on: Al 2p3/2 at 72.7 eV from the Fermi level in aluminium (as given by Preobrajenski et al., 2021); C 1s at 290.84 eV in CH4 gas (as given by Wang and Chong, 2025); W 4f7/2 at 31.4 eV from the Fermi level in tungsten (as given by the X-Ray Data Booklet).", "known_errors": "Our lab check was on faces of metals, clean and with atoms or small molecules. r²SCAN missed 19 measured shifts of the substrate's own top atoms by 0.07 eV on average, or 20% of their mean size (RPBE by 0.06 eV and PBEsol by 0.06 eV), and by 0.1 at most, and had the right sign in 15 of the 15 of 0.2 eV or more. It missed 34 binding energies by 0.20 eV on average, or 0.05% (RPBE by 0.26 eV and PBEsol by 0.27 eV), and by 0.7 at most. In a change of those from one species or surface to another it missed by 0.29 eV, or 23% of the changes' mean size. That met our own marks. It had no case like this one, with such a species on this sort of substrate, so these values' errors may be larger. The scale of Al is set in a metallic crystal, and carries over to other materials less well. On such scales r²SCAN's binding energies of gases were off from measurements by -0.1 to +0.1 eV for Sn, -1.2 to -0.3 eV for Ti, -1.1 to -0.3 eV for Cr, +0.3 to +0.4 eV for Fe and +0.2 to +0.9 eV for Co (at most 0.3%), and no other element was tested. A distance between such a line and another element's has that error too, and shifts between like compounds should be surer. On the molecules by which we chose the PAW files, r²SCAN's shifts differed on average from those of all-electron PySCF, whose whole core relaxes, by 0.15 eV for Al (6%; 6 molecules; 0.09 eV in the final-state part alone), 0.05 eV for C (1%; 10 molecules; 0.03 eV in the final-state part alone) and 0.07 eV for W (1%; 4 molecules; 0.03 eV in the final-state part alone). In tests on Al, Cu or Ru, a line moved by 0.02 eV on average and 0.07 at most with the holes twice as far apart, at the same coverage (6 holes, in PBEsol); by 0.01 eV on average and 0.02 at most with a finer k-mesh (6 holes, in PBEsol); by 0.04 eV on average and 0.14 at most with a cutoff of 600 eV and exact projectors (6 holes, in r²SCAN). At the top of a tall species the holes' distance moved one by 0.11 eV. No thicker slab of a metal was tested. No shift of a surface species from a free molecule was checked against measurements, and such a one also has the error of the face's vacuum level. The lines are for this coverage, and include the field of the species in the other cells. In three PBEsol tests outside metals, a quarter of the coverage moved a line by 0.14 to 0.37 eV, or 14 to 27% of the species' change to the vacuum level. A line also depends on its structure: bonds 0.02 Å shorter moved one molecule's Hf 4f by 0.22 eV.", "substrate": {"about": "Its own lines are of a hole in a supercell of 64 atoms of the bulk crystal, at the slab's calculated lattice. The scales' crystals have lattices of their own, so even a pure metal's line can differ a little from the one that sets its scale.", "binding_energy_eV": {"W 4f7/2": {"r²SCAN": 31.39, "RPBE": 31.39, "PBEsol": 31.39}}, "clean_face's_work_function_eV": {"r²SCAN": 4.92, "RPBE": 4.68, "PBEsol": 4.92}, "work_function_with_the_species_in_r²SCAN_eV": 4.76}, "lines": [{"line": "Al 2p3/2", "atom": "Al1", "which_is": "Al in C2H6Al, bonded to 2 C, and to 4 W of the surface", "atoms_like_it_with_itself": 1, "bond_lengths_ang": {"C": [1.95, 2.06], "surface W": [2.67, 2.67, 2.98, 3.2]}, "height_over_the_clean_face's_outermost_heavy_atom_ang": 2.2, "binding_energy_eV": {"r²SCAN": 72.24, "RPBE": 72.31, "PBEsol": 72.31}, "shifts": [{"from": "free AlHMe2's Al bonded to H and 2 C", "eV": {"r²SCAN": -2.65, "RPBE": -2.76, "PBEsol": -2.56}, "initial-state_part_in_r²SCAN_eV": 0.75, "final-state_part_in_r²SCAN_eV": -3.4}], "in_r²SCAN": {"bader_charge_without_and_with_the_hole_e": [1.77, 0.84], "species'_gain_of_bader_electrons_with_the_hole": 1.63, "correction_for_the_hole's_images_already_included_eV": -0.02}}, {"line": "C 1s", "atom": "C2", "which_is": "C in C2H6Al, bonded to 3 H and Al, and to W of the surface", "atoms_like_it_with_itself": 1, "bond_lengths_ang": {"H": [1.09, 1.1, 1.1], "Al": [2.06], "surface W": [2.5]}, "height_over_the_clean_face's_outermost_heavy_atom_ang": 2.6, "binding_energy_eV": {"r²SCAN": 283.37, "RPBE": 283.45, "PBEsol": 283.49}, "shifts": [{"from": "free AlHMe2's C bonded to 3 H and Al", "eV": {"r²SCAN": -1.37, "RPBE": -1.52, "PBEsol": -1.35}, "initial-state_part_in_r²SCAN_eV": 1.6, "final-state_part_in_r²SCAN_eV": -2.97}], "in_r²SCAN": {"bader_charge_without_and_with_the_hole_e": [-0.76, -1.4], "species'_gain_of_bader_electrons_with_the_hole": 0.66, "correction_for_the_hole's_images_already_included_eV": -0.02}}, {"line": "C 1s", "atom": "C3", "which_is": "C in C2H6Al, bonded to 3 H and Al", "atoms_like_it_with_itself": 1, "bond_lengths_ang": {"H": [1.09, 1.09, 1.09], "Al": [1.95]}, "height_over_the_clean_face's_outermost_heavy_atom_ang": 3.9, "binding_energy_eV": {"r²SCAN": 283.14, "RPBE": 283.28, "PBEsol": 283.29}, "shifts": [{"from": "free AlHMe2's C bonded to 3 H and Al", "eV": {"r²SCAN": -1.6, "RPBE": -1.68, "PBEsol": -1.54}, "initial-state_part_in_r²SCAN_eV": 0.51, "final-state_part_in_r²SCAN_eV": -2.11}], "in_r²SCAN": {"bader_charge_without_and_with_the_hole_e": [-0.71, -1.35], "species'_gain_of_bader_electrons_with_the_hole": 0.68, "correction_for_the_hole's_images_already_included_eV": -0.17}}, {"line": "W 4f7/2", "atom": "W4", "which_is": "surface W bonded to H and 10 W, and to Al of the species", "atoms_like_it_with_itself": 1, "bond_lengths_ang": {"H": [2.04], "W": "2.69 to 3.24", "species Al": [3.2]}, "height_over_the_clean_face's_outermost_heavy_atom_ang": 0.0, "binding_energy_eV": {"r²SCAN": 31.25, "RPBE": 31.24, "PBEsol": 31.25}, "shifts": [{"from": "the substrate's own line", "eV": {"r²SCAN": -0.14, "RPBE": -0.15, "PBEsol": -0.15}, "initial-state_part_in_r²SCAN_eV": 0.06, "final-state_part_in_r²SCAN_eV": -0.2}], "in_r²SCAN": {"bader_charge_without_and_with_the_hole_e": [0.08, -0.51], "correction_for_the_hole's_images_already_included_eV": 0.0}}, {"line": "W 4f7/2", "atom": "W5", "which_is": "surface W bonded to H and 10 W", "atoms_like_it_with_itself": 2, "bond_lengths_ang": {"H": [1.9], "W": "2.68 to 3.18"}, "height_over_the_clean_face's_outermost_heavy_atom_ang": 0.0, "binding_energy_eV": {"r²SCAN": 31.21, "RPBE": 31.21, "PBEsol": 31.21}, "shifts": [{"from": "the substrate's own line", "eV": {"r²SCAN": -0.18, "RPBE": -0.19, "PBEsol": -0.18}, "initial-state_part_in_r²SCAN_eV": -0.02, "final-state_part_in_r²SCAN_eV": -0.16}], "in_r²SCAN": {"bader_charge_without_and_with_the_hole_e": [0.12, -0.46], "range_of_the_like_atoms'_initial-state_shifts_from_this_one_eV": [0.0, 0.05], "correction_for_the_hole's_images_already_included_eV": 0.0}}, {"line": "W 4f7/2", "atom": "W6", "which_is": "surface W bonded to 10 W, and to C and Al of the species", "atoms_like_it_with_itself": 1, "bond_lengths_ang": {"W": "2.71 to 3.24", "species C": [2.5], "species Al": [2.67]}, "height_over_the_clean_face's_outermost_heavy_atom_ang": 0.1, "binding_energy_eV": {"r²SCAN": 31.26, "RPBE": 31.26, "PBEsol": 31.27}, "shifts": [{"from": "the substrate's own line", "eV": {"r²SCAN": -0.13, "RPBE": -0.13, "PBEsol": -0.12}, "initial-state_part_in_r²SCAN_eV": 0.06, "final-state_part_in_r²SCAN_eV": -0.19}], "in_r²SCAN": {"bader_charge_without_and_with_the_hole_e": [0.08, -0.55], "correction_for_the_hole's_images_already_included_eV": 0.0}}, {"line": "W 4f7/2", "atom": "W7", "which_is": "surface W bonded to 10 W, and to Al of the species", "atoms_like_it_with_itself": 2, "bond_lengths_ang": {"W": "2.67 to 3.24", "species Al": [2.67]}, "height_over_the_clean_face's_outermost_heavy_atom_ang": 0.0, "binding_energy_eV": {"r²SCAN": 31.02, "RPBE": 31.04, "PBEsol": 31.05}, "shifts": [{"from": "the substrate's own line", "eV": {"r²SCAN": -0.37, "RPBE": -0.36, "PBEsol": -0.34}, "initial-state_part_in_r²SCAN_eV": -0.23, "final-state_part_in_r²SCAN_eV": -0.14}], "in_r²SCAN": {"bader_charge_without_and_with_the_hole_e": [-0.41, -1.03], "range_of_the_like_atoms'_initial-state_shifts_from_this_one_eV": [0.0, 0.14], "correction_for_the_hole's_images_already_included_eV": 0.0}}], "agreement_of_the_functionals": {"shifts_whose_sign_they_agree_on": 7, "shifts_whose_sign_they_disagree_on": 0, "their_mean_span": "0.08 eV, or 9% of the shifts' mean size"}, "clean_face's_top_atoms'_binding_energies_in_r²SCAN_eV": ["W bonded to 10 W, 0.0 Å deep: 31.16", "W bonded to 14 W, 2.2 Å deep: 31.40"], "structure": {"about": "In Å, with z along the outward normal. The atoms with lines are numbered, and the rest of the species and the slab's nearest atoms follow.", "cell_ang": [[10.951, 0.0, 0.0], [-3.65, 10.325, 0.0], [0.0, 0.0, 22.0]], "atoms": ["Al1 0.00 0.00 0.00", "C2 0.75 1.87 0.42", "C3 -0.30 -0.84 1.74", "W4 -1.92 1.41 -2.13", "W5 0.82 -6.29 -2.16", "W6 0.89 1.47 -2.04", "W7 -1.03 -1.15 -2.18", "H 1.09 2.81 -0.04", "H 1.56 1.58 1.10", "H -0.13 2.15 1.00", "H -0.98 -0.23 2.35", "H -0.73 -1.84 1.64", "H 0.64 -0.92 2.28", "H 2.10 -7.20 -1.09", "W -1.92 -2.42 -4.35", "W -0.08 -7.57 -4.34", "W -2.82 0.17 -4.34", "W 1.74 -4.99 -4.34", "W -0.08 0.17 -4.33", "W 3.59 1.46 -2.18", "W -3.74 -1.11 -2.17", "W -1.90 -6.28 -2.18", "W -0.99 2.75 -4.33", "W -0.07 -3.71 -2.17", "W 1.73 -1.13 -2.15", "W -4.65 1.46 -2.18", "W 3.58 -6.25 -2.18", "W 1.75 2.75 -4.34", "W 2.66 4.06 -2.20", "W -1.00 -4.99 -4.34", "W -2.81 -3.69 -2.18", "W 0.83 -2.41 -4.34", "W 2.64 0.18 -4.33", "W 2.65 -3.69 -2.18"]}, "run_times": ["the ground state of a slab in VASP, in PBEsol and then RPBE and then r²SCAN (74 atoms): 4,109 s on 16 vCPUs (AMD EPYC).", "a core hole of a slab in VASP, in PBEsol and then RPBE and then r²SCAN, 7 runs (74 atoms): 4,073 to 9,389 s each on 16 vCPUs (AMD EPYC, Intel Xeon)."]}